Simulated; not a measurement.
{"formula": "Na3Ce2AgSe6", "space_group": "C2/m", "property": "Bader charges", "method": {"name": "r²SCAN+rVV10, with Bader's analysis of the density", "program": "our DFT code", "known_error": "In our tests on over 100 crystals, our DFT code's and VASP's mean charges of an element differed by 0.01 e in the median, and by about 0.3 e at most, in perchlorates, where our DFT code's match a calculation with all the electrons."}, "notes": ["A Bader charge is not an oxidation state: in a salt it's usually smaller, and in an alloy it also counts how the atoms share the space.", "Our own script averages the atoms' charges, and gives any maximum of the density on a bond between two like atoms of a non-metal or metalloid to those atoms.", "The remaining notes are on the crystal's structure and ground state.", "r²SCAN leaves the 4f electron of trivalent Ce at the Fermi level, which can make an insulator a metal. A partly filled 4f shell has several states in r²SCAN, and a calculation can end in one that is up to 0.1 eV per atom above the lowest.", "r²SCAN+rVV10 puts Cu's and Ag's filled d levels too high, so such a compound's gap is typically 0.6 to 1.1 eV too narrow, and can close."], "caution": "The crystal's structure or ground state is in some doubt; see the notes after the results.", "structure": {"cell": {"a": 7.162, "b": 12.384, "c": 7.244, "beta": 109.2}, "sites": [["Na", "2a", 0, 0, 0], ["Na", "4g", 0, 0.3386, 0], ["Ag", "2d", 0, 0.5, 0.5], ["Ce", "4h", 0, 0.1673, 0.5], ["Se", "4i", 0.236, 0, 0.7351], ["Se", "8j", 0.2497, 0.3291, 0.7352]], "relaxed_in": "r²SCAN+rVV10", "starting_structure": "a calculated one from the Alexandria database"}, "values": {"mean_charges_e": {"Na": 0.86, "Ag": 0.43, "Ce": 1.86, "Se": -1.12}, "mean_basin_volumes_Å3": {"Na": 9.5, "Ag": 20.6, "Ce": 19.3, "Se": 36.0}}, "ground_state": {"method": "r²SCAN+rVV10", "program": "our DFT code", "energy_above_hull_meV_per_atom": 25, "magnetic_order": "none"}, "notes_on_the_results": {"notes": ["The remaining notes are on the crystal's structure and ground state.", "Its Ce comes out tetravalent, with no moment, which is doubtful in a compound without N, O, F or Cl: in our tests Ce was trivalent in all 30 such compounds that had a gap and a measured structure, though most of their formulas ask for that. So the real crystal, if it exists, may have moments on Ce, and then a narrower gap or none, whatever the method's usual error."]}, "run_times": {"this_property": ["Our DFT code, r²SCAN+rVV10 single point with Bader charges (12 atoms, 135 k-points): 45 s on 16 vCPUs (Intel Xeon)."]}}